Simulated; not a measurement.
{"formula": "Ca2Ag3", "space_group": "Cmce", "property": "optical response and colour of a metal", "method": {"name": "r²SCAN", "program": "dft", "known_error": "In our tests on 21 metals, its reflectance near 633 nm missed the measured one by 4 percentage points in the median, but by 19 to 28 in copper, TiN and AuAl₂, and in an earlier test by 38 in VN."}, "notes": ["The spectrum is that of independent particles, without local fields or spin–orbit coupling. The free electrons' damping isn't calculated, but taken as 0.1 eV. The transitions between bands are smeared by 0.1 eV, and their lifetimes, which would smooth peaks and dips, are left out.", "A reflectance is a flat surface's at normal incidence, and the colour is that of its mirror reflection in daylight. They and ε are means over polarisations. The film is free-standing and has that mean ε, and the sunlight is AM1.5G. The sphere is far smaller than the wavelength, and a value for a range is a mean over photon energy.", "r²SCAN puts the filled d bands of Ag too high, so any transitions from them begin too low, in a true metal by some tenths of an eV.", "The lowest plasmon is taken as the first energy at which ε₁ rises through zero with an ε₂ under 2, or under 5 if that zero is sharp. The strongest peak of energy loss can lie far higher."], "values": {"unscreened_plasma_energy_of_free_electrons_eV": 4.7, "least_unscreened_plasma_energy_over_polarisations_eV": 3.85, "polarisation_of_plasmon_and_onset": "along c", "lowest_plasmon_eV": 3.54, "interband_onset_eV": null, "width_of_clear_window_above_plasmon_eV": 0.0, "reflectance_percent": {"450 nm": 71, "550 nm": 77, "633 nm": 78, "650 nm": 78}, "permittivity_at_633_nm": {"ε1": -12, "ε2": 7.2}, "interband_ε2": {"0.5 eV": 80, "0.75 eV": 49, "1 eV": 27, "1.25 eV": 19, "1.5 eV": 14, "2 eV": 6.7, "3 eV": 2.2, "5 eV": 3.8}, "plasmonic_quality_−ε1/ε2_at_633_nm": 1.7, "colour_CIELAB": {"L*": 90, "a*": -1, "b*": 4, "C*": 4}, "sunlight_absorbed_by_an_opaque_piece_percent": 23, "daylight_through_a_10_nm_film_percent": 48, "width_of_hyperbolic_range_eV": 0.0, "absorption_of_a_small_sphere_in_water_um2_per_um3": {"400 to 700 nm": 51, "700 to 1350 nm": 3.8}, "mean_interband_ε2_from_800_to_2500_nm": 34}, "structure": {"cell": {"a": 5.772, "b": 9.988, "c": 8.508}, "sites": [["Ca", "8f", 0, 0.159, 0.4035], ["Ag", "4a", 0, 0, 0], ["Ag", "8e", 0.25, 0.4005, 0.25]], "relaxed_in": "r²SCAN", "starting_structure": "a calculated one from the Alexandria database"}, "ground_state": {"method": "r²SCAN", "program": "dft", "energy_above_hull_meV_per_atom": 30, "magnetic_order": "none"}, "notes_on_the_results": {"notes": ["The free electrons' plasma energy is 4.70 eV (4.7 along a, 3.9 along b and 5.4 along c). The plasmon is given for light polarised along c, where the crystal conducts best. With the transitions between bands, the lowest plasmon lies at 3.54 eV, where that polarisation's ε₁ rises through zero and ε₂, with the free electrons' part, is 1.7. By axis, the lowest plasmons are: none under 8 eV (a zero at 4.10 eV is too damped) along a, none under 8 eV (a zero at 3.78 eV is too damped) along b and 3.54 eV along c.", "Up to 8 eV, the mean ε₂ of the transitions between bands has a local peak of 4.0 at 5.2 eV. For light polarised along c, the ε₂ of the transitions between bands is already over 1 at 0.3 eV, the lowest energy that is looked at, so no onset is given. It is over 1 at the plasmon, so no clear window, in which it would stay under 1, opens there.", "At 633 nm, by axis, ε is −15 + 5.4i along a, −9.0 + 11i along b and −13 + 4.8i along c. Depending on the polarisation, it reflects 85% along a, 65% along b and 84% along c, a contrast of 20 points.", "Between 0.5 and 5 eV, a small sphere of it in water absorbs with its most prominent peak at 3.15 eV, where its cross-section for each volume is 151 μm² per μm³ and ε is −3.7 + 1.7i for the polarisation that absorbs most. The sphere's plasmon needs ε₁ near −3.5 and a small ε₂.", "From 5.25 eV to 6.26 eV, ε₁ is negative for one polarisation and positive for another, and that is the widest of several such stretches. But to count as hyperbolic it has to be larger in size than ε₂ in both, and no such range is 0.05 eV wide. Within that stretch it comes nearest at 5.62 eV, where ε is −0.62 + 3.3i along a, 0.88 + 4.6i along b and −0.46 + 3.9i along c."]}, "run_times": {"this_property": ["r²SCAN single point with independent-particle optics (10 atoms, 288 k-points, 144-point k-mesh for the optics, 168 bands, k·p interpolation between the k-points): 2.4 min on 4 vCPUs (AMD EPYC)."]}}